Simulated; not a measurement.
{"formula": "Ti2Pt2AlSb", "space_group": "I-42d", "property": "surface energy and band edges", "of": {"face": "(0 0 1)", "termination": "half a plane of Pt, with Ti2AlSb at 1.52 Å beneath it as cut"}, "method": {"name": "r²SCAN on a slab, with HSE06 for the band edges that are marked so", "program": "dft", "known_error": "In our tests on ten faces, ionisation energies were on average 0.4 eV off in HSE06 and 0.8 in r²SCAN, and up to 1.1 and 1.7 too low (MgO), and seven faces' affinities 0.3 and 0.4 eV off on average, and up to 0.9 and 1.2; the surface energy is untested."}, "notes": ["The band edges given are the crystal's own.", "The surface stress is rough: in our test on one face of a metal, it went from 0.8 to 1.9 N/m with the mesh and the thickness.", "The cut leaves half of one plane on each side, and a face that ends in a whole plane can have very different values.", "The slab is bare and stoichiometric. A learned potential (PET-OMat) chose its cut and starting positions, from which r²SCAN relaxed it, with its middle held. A reconstruction may have been missed.", "The remaining notes are on the crystal's structure and ground state.", "In an intermetallic compound, boride, carbide or silicide of a transition metal, the gap in r²SCAN can be too wide as well as too narrow.", "With spin–orbit coupling a gap in r²SCAN is usually too narrow, so it needn't be nearer the real one than the gap without."], "caution": "Some of these results are doubtful; see the notes after them.", "structure": {"cell": {"a": 6.091, "c": 12.174}, "sites": [["Ti", "8c", 0, 0, 0.2446], ["Pt", "8d", 0.2363, 0.25, 0.125], ["Al", "4a", 0, 0, 0], ["Sb", "4b", 0, 0, 0.5]], "relaxed_in": "r²SCAN", "starting_structure": "a calculated one from the Open Quantum Materials Database", "slab": {"atoms": 36, "thickness_A": 18.3, "surface_cell": {"a": 6.09, "b": 6.09, "gamma": 90.0}}}, "values": {"surface_energy_J_per_m2": 2.11, "ionisation_energy_eV": 4.79, "electron_affinity_eV": 3.83, "ionisation_energy_hse06_eV": 4.88, "electron_affinity_hse06_eV": 3.42, "work_function_eV": 4.19, "gap_at_face_eV": 0.0, "tensile_surface_stress_averaged_over_directions_N_per_m": 1.8, "outer_atoms_move_out_from_slab_middle_A": {"Pt": -0.33}}, "ground_state": {"method": "r²SCAN", "program": "dft", "energy_above_hull_meV_per_atom": 0, "magnetic_order": "none"}, "notes_on_the_results": {"notes": ["The face has states of its own at the Fermi level. Moments or a larger reconstruction could open a gap and lower the energy.", "HSE06 was run on a mesh that is coarse for a slab with no gap, so its band edges are less sure.", "The cut breaks 10.8 Ti–Pt (2.55 to 2.72 Å), 5.4 Pt–Al (2.59 Å), 5.4 Pt–Sb (2.69 Å), 5.4 Ti–Al (2.98 Å) and 5.4 Ti–Sb (3.11 Å) bonds per nm², for the two new faces together.", "The values leave out spin–orbit coupling, which takes the crystal's gap from 0.95 to 0.84 eV, and can move both band edges.", "Another cut of this face gives 2.17 J/m², as the mean of its two sides."]}, "run_times": {"this_property": ["The learned potential PET-OMat, first guess at the structure, which DFT may not use (12 atoms): 8 s on 4 vCPUs (Intel Xeon).", "The learned potential PET-OMat, screening and relaxations of candidate slabs, 3 runs (at most 128 atoms): from 59 s (1 face) to 4.8 min (12 faces) on 16 vCPUs (AMD EPYC), summing to 7.3 min.", "r²SCAN single point, 28 runs: from 20 s (48 atoms, 6 k-points, cell with vacuum) to 5.2 min (72 atoms, 40 k-points, cell with vacuum) on 16 vCPUs, summing to 49 min.", "r²SCAN single point, 7 runs: from 35 s (24 atoms, 9 k-points, cell with vacuum) to 1.8 min (24 atoms, 105 k-points) on 4 vCPUs (Intel Xeon), summing to 7.2 min.", "r²SCAN relaxation in a fixed cell, 15 runs (cell with vacuum): from 20 s (24 atoms, 12 k-points, 5 steps) to 4.0 min (60 atoms, 25 k-points, 6 steps) on 16 vCPUs, summing to 21 min.", "r²SCAN single point with band energies, 4 runs (cell with vacuum): from 86 s (36 atoms, 20 k-points, bands at 20 k-points) to 4.7 min (72 atoms, 15 k-points, bands at 14 k-points) on 16 vCPUs (Intel Xeon), summing to 14 min.", "r²SCAN single point with band energies (12 atoms, 75 k-points, bands at 1 k-point): 13 s on 4 vCPUs (Intel Xeon).", "HSE06 single point with band energies (12 atoms, 75 k-points, bands at 1 k-point): 39 s on 16 vCPUs (Intel Xeon).", "HSE06 single point with band energies (12 atoms, 75 k-points, bands at 1 k-point): 59 s on 16 vCPUs (AMD EPYC).", "HSE06 single point, 6 runs (cell with vacuum): from 80 s to 3.7 min (both of those: 24 atoms, 16 k-points) on 16 vCPUs, summing to 17 min.", "Together these used 30 vCPU-hours.", "These runs were for 6 cuts of its faces together."]}}